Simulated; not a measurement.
{"formula": "VN", "space_group": "Fm-3m", "property": "relaxed structure and ground state", "method": {"name": "AM05", "program": "VASP 6.6.1", "in_general": "The crystal is relaxed with density functional theory in VASP, a plane-wave PAW code, using AM05, a GGA functional, with spin. DFT starts from a learned potential's guess (PET-MAD or PET-OMat) where that lies near the starting structure, and from the starting structure too where the guess goes far. A few collinear magnetic orders are tried wherever a moment survives, and the relaxation keeps the starting symmetry unless such an order lowers it. All this is at 0 K, for perfectly ordered crystals, without zero-point energy, spin–orbit coupling, a Hubbard U or long-range dispersion forces. VASP gives the energies, forces and stresses, and our own optimiser moves the atoms and the cell, with the stress corrected for the finite cutoff.", "caveats": ["H₂ and N₂ may have been run in smaller boxes in this functional, which moves their energies by about 4 and 3 meV per atom."]}, "values": {"volume_Å3_per_atom": 8.41, "density_g_per_cm3": 6.41, "formation_energy_eV_per_atom": -1.079, "band_gap_eV": 0.0, "magnetic_order": "none"}, "structure": {"cell": {"a": 4.067}, "sites": [["V", "4a", 0, 0, 0], ["N", "4b", 0.5, 0.5, 0.5]], "relaxed_in": "AM05", "starting_structure": "a measured one from the Crystallography Open Database", "before_relaxation": {"space_group": "Fm-3m", "cell": {"a": 4.133}, "sites": [["V", "4a", 0, 0, 0], ["N", "4b", 0.5, 0.5, 0.5]]}}, "measured": ["Measured at an unlisted temperature: a = 4.133 Å (Sharygin et al., Minerals, 2020; COD 1557477). The relaxed volume is 4.7% smaller."], "notes_on_the_results": {"notes": ["Relaxed VN: space group Fm-3m, 2 atoms in the primitive cell, 8.41 Å³ per atom, 6.41 g/cm³", "Neighbours: V has 6 N at 2.03 Å and 12 V at 2.88 Å [VN₆ octahedron]. N has 6 V at 2.03 Å.", "Formation energy: −1.079 eV per atom, from bcc V (space group Im-3m) and N₂ molecules.", "Magnetism: no moments. No lower state came from starting with parallel or opposed spins.", "Band gap (AM05): none, so it is a metal. The density of states at the Fermi level, averaged over about 0.1 eV, is 0.80 per eV per atom."]}, "run_times": {"this_calculation": ["VASP, AM05 single point, 6 runs (light settings): from 10 s (2 atoms, 7×7×7 k-mesh, spin-polarised) to 32 s (4 atoms, 1,372 k-points, spin-polarised) on 16 vCPUs (AMD EPYC), summing to 1.7 min.", "The learned potential PET-OMat, finite-difference Hessian to precondition DFT's relaxation, 2 runs (2 atoms): 7 to 11 s each on 4 vCPUs (AMD EPYC).", "VASP, AM05 relaxation, 2 runs (2 atoms, 3 steps): 21 s (14×14×14 k-mesh) and 35 s (19×19×19 k-mesh) on 16 vCPUs.", "VASP, AM05 single point with band energies (2 atoms, 14×14×14 k-mesh, bands at 199 k-points): 18 s on 16 vCPUs (AMD EPYC).", "Together these used 48 vCPU-minutes."]}}